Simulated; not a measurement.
{"formula": "BiIrS", "space_group": "P2_13", "property": "point defect", "of": {"defect": "S vacancy"}, "method": {"name": "r²SCAN supercell at one k-point, searched from several starting structures in PBEsol, corrected for its size, and set against HSE06's band edges", "program": "VASP 6.6.1, with our DFT code for the band edges and the permittivity, and pydefect 0.10.1 for the correction", "known_error": "Seven anion vacancies' levels were 0.6 eV from measured ones on average; formation energies were 0.5 eV off for Schottky and Frenkel pairs, nearly all in halides, and a like calculation of neutral oxygen vacancies was 0.8 eV off."}, "notes": ["This method has missed carriers that trap themselves on low-spin Co in its oxides, so it may miss one on Ir here, and a level near a band edge may in truth be deeper.", "The remaining notes are on the crystal's structure and ground state.", "Without spin–orbit coupling, the gap in r²SCAN of a compound of Pb, Bi or Po can be far wider than the real one, as it is in PbTe and Bi₂Te₃.", "With spin–orbit coupling a gap in r²SCAN is usually too narrow, so it needn't be nearer the real one than the gap without."], "caution": "Some of these results are doubtful; see the notes after them.", "structure": {"cell": {"a": 6.185}, "sites": [["Bi", "4a", 0.3711, 0.3711, 0.3711], ["Ir", "4a", 0.0217, 0.0217, 0.0217], ["S", "4a", 0.6175, 0.6175, 0.6175]], "relaxed_in": "r²SCAN", "starting_structure": "a calculated one from the Materials Project"}, "values": {"host_band_gap_eV": 1.4, "stable_charges": [0, -1], "further_charges_may_be_stable": true, "transition_levels": [{"charges": "0/-1", "above_valence_band_eV": 1.18, "below_conduction_band_eV": 0.22}], "formation_energy_with_fermi_level_at_valence_band_top_eV": {"0": 2.29, "-1": 3.47}, "formation_energy_with_fermi_level_in_mid_gap_eV": 2.29, "growth_for_these_energies": {"favours_the_defect": "most", "chemical_potentials_from_elements_at_0_K_eV": {"S": -0.94}, "in_equilibrium_with": ["elemental Ir", "solid IrBi₂ from the Materials Project"]}, "opposite_growth": {"chemical_potentials_from_elements_at_0_K_eV": {"S": -0.69}, "in_equilibrium_with": ["elemental Bi", "solid BiIr₄S₈ (structure by analogy)"], "adds_to_formation_energy_eV": 0.25}, "unpaired_electrons": {"0": 0, "-1": 1}}, "ground_state": {"method": "r²SCAN", "program": "our DFT code", "energy_above_hull_meV_per_atom": 0, "magnetic_order": "none"}, "notes_on_the_results": {"notes": ["Charges from +2 to −2 were calculated, in a supercell of 48 atoms whose images lie 10.7 Å apart. There, at one mean-value k-point, away from Γ, VASP relaxed 14 defect structures with PBEsol, and then, with r²SCAN, the best at each charge that the defect held. A relaxation stops, often at its first step in the second functional, once it is predicted to gain under 4 meV more in the first or 8 meV in the second, and that gain is counted. One that runs out of steps may have up to 50 meV left. The size correction (after Kumagai and Oba) uses a static permittivity of 26.", "Aligned by the mean electrostatic potential, HSE06's valence-band top lies 0.31 eV below r²SCAN's, and its conduction-band bottom 0.14 eV above r²SCAN's, whose gap is 0.94 eV with the supercell's settings. These values leave out spin–orbit coupling, which narrows the ground state's gap by 0.18 eV. Unless it is said below, a deep level stays put while those edges move, so its depth changes by that edge's shift.", "At a charge of −1 the electron has a wide orbital made of the band's own states, so that electron's energy is counted from the conduction-band bottom, and moves with it from r²SCAN to HSE06.", "At a charge of 0, its 3 nearest Ir (at first 2.46 Å away) move about 0.1 Å outwards, and its nearest Bi (at first 2.64 Å away) moves about 0.5 Å inwards. At a charge of −1, with one unpaired electron and 52% of the atoms' spin on four Ir, its 3 nearest Ir (at first 2.46 Å away) move about 0.1 Å outwards, and its nearest Bi (at first 2.64 Å away) moves about 0.5 Å inwards.", "The following capture's numbers are only for information, and aren't settled, since a carrier has a wide orbital, which so small a cell confines. At a charge of −1 the defect can capture a hole from the valence-band top, which frees 1.18 eV. The atoms then move, by 1.1 amu^½ Å in mass-weighted distance, and give 0.05 eV to phonons, so the emission peaks at 1.14 eV. They relax too little within the cell for the phonons' energy to be told from noise, but by a classical estimate the band is 0.11 eV wide at half its height at 300 K. As it came, that energy is 21 meV, for a Huang–Rhys factor of 2.2, which is only for information. The two states' parabolas cross 7.0 eV up, which is the classical barrier to capture without light. Any error in HSE06's gap passes into these energies.", "These further numbers aren't settled. States at a charge of +2 and −2 aren't counted, since a carrier is too loosely held for this method to be trusted on its energy. If they are counted, then by r²SCAN's own states, at +2, 0, −1 and −2, (+2/0) lies 0.02 eV above the valence-band top, and (−1/−2) lies 0.03 eV below the conduction-band bottom. A carrier in a wide orbital is counted from its band edge there, and moves with it from r²SCAN to HSE06. The energy of so spread an electron depends on the cell. At its one k-point, the perfect crystal's lowest empty level lies 0.20 eV above the conduction-band bottom. The energy of so spread a hole depends on the cell. At its one k-point, the perfect crystal's highest filled level lies 0.23 eV below the valence-band top."]}, "run_times": {"this_property": ["Our DFT code, r²SCAN single point (12 atoms, 54 k-points): 10 s on 4 vCPUs (AMD EPYC).", "Our DFT code, HSE06 single point with band energies (12 atoms, 54 k-points, bands at 4 k-points): 89 s on 16 vCPUs (AMD EPYC).", "Our DFT code, r²SCAN single point with band energies (12 atoms, 5×5×5 k-mesh, bands at 4 k-points): 10 s on 4 vCPUs (AMD EPYC).", "Our DFT code, r²SCAN DFPT Γ-point phonons, permittivity and Born charges with their ground state (12 atoms, 5×5×5 k-mesh, further k-points of its own for the field's response): 46 s on 16 vCPUs (AMD EPYC).", "pydefect, finite-size charge corrections, 15 runs: 2 s each on 4 vCPUs (AMD EPYC), summing to 30 s.", "Its runs, timed or not, include those on the perfect crystal, and any on an element, but not those behind its hull of competing phases."]}}